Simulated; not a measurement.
{"formula": "Nb2NiS5", "space_group": "Cmcm", "property": "plasma frequency and Fermi velocity", "method": {"name": "r²SCAN+rVV10", "program": "The DFT code and BoltzTraP2 26.3.1", "known_error": "In our tests on 28 metals, its plasma frequencies missed the measured ones by 13% in the median and were mostly too high, most of all in the magnets Fe and FeSn, at 1.7 and 2.6 times the measured."}, "notes": ["BoltzTraP2 interpolated the bands from 2128 irreducible k-points. The sums over the Fermi surface are at 300 K, without spin–orbit coupling. The plasma frequency is Drude's, unscreened. All electrons are taken to have one mean free path λ, which isn't calculated. Correlations that make electrons heavier are left out."], "caution": "Some of these results are doubtful; see the notes after them.", "structure": {"cell": {"a": 3.414, "b": 12.135, "c": 15.207}, "sites": [["Ni", "4c", 0, 0.2039, 0.25], ["Nb", "8f", 0, 0.274, 0.609], ["S", "4c", 0, 0.8231, 0.25], ["S", "8f", 0, 0.0883, 0.139], ["S", "8f", 0, 0.3547, 0.0474]], "relaxed_in": "r²SCAN+rVV10", "starting_structure": "a calculated one, made by putting other elements into a structure from the Materials Project or the Crystallography Open Database and relaxing it with the learned potential PET-OMat"}, "values": {"plasma_frequency_eV": 0.8, "rms_fermi_velocity_1e5_m_per_s": 1.78, "resistivity_times_mean_free_path_1e-16_ohm_m2": 158, "lowest_plasma_frequency_eV": 0.14, "highest_plasma_frequency_eV": 1.28, "resistivity_times_mean_free_path_along_best_axis_1e-16_ohm_m2": 65.8, "resistivity_times_mean_free_path_along_worst_axis_1e-16_ohm_m2": null}, "ground_state": {"method": "r²SCAN+rVV10", "program": "dft", "energy_above_hull_meV_per_atom": 43, "magnetic_order": "none"}, "notes_on_the_results": {"notes": ["The plasma frequency is 1.28 eV along a, 0.52 along c and 0.14 along b, with a root mean square of 0.80. On their own k-mesh, these sums have 0.15 states per eV and atom at the Fermi level.", "The resistivity times λ is 65.8 × 10⁻¹⁶ Ω m² along a, 304 along c and 2100 along b, with a harmonic mean of 158. A product of over 999 isn't given as a value, since it is only rough, and the k-mesh's noise can make it far too low.", "A plasma frequency under 0.2 eV may be mostly the k-mesh's noise.", "In this method it has few carriers, whose number rests on a slight overlap of the bands, so these figures are only rough.", "The remaining notes are on the crystal's structure and ground state.", "The ground state's bands, in r²SCAN+rVV10, touch or overlap only slightly, and that functional can close a real gap."]}, "run_times": {"this_property": ["r²SCAN+rVV10 single point with band energies, 11 runs (16 atoms, 160 k-points): from 11 s (bands at 68 k-points) to 43 s (bands at 320 k-points) on 16 vCPUs (AMD EPYC), summing to 6.2 min.", "BoltzTraP2, band interpolation and Boltzmann transport, 5 runs (16 atoms, 10 bands): from 2 s (68 irreducible k-points) to 34 s (2,128 irreducible k-points) on 4 vCPUs (AMD EPYC), summing to 49 s.", "Together these used 1.7 vCPU-hours."]}}